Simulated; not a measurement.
{"formula": "HfC", "space_group": "Fm-3m", "property": "the elastic constants, and the bulk, shear and Young's moduli", "method": {"name": "small strains, starting from the crystal as relaxed in RPBE", "program": "our DFT code", "run_in": "RPBE", "as_run": ["Our DFT code strained the relaxed crystal, in RPBE."], "in_general": "The cell is strained slightly along each independent direction, its atoms are relaxed, and the elastic constants are read from the stresses, in the ground state's own method and magnetic order. The moduli are Hill's means for a dense polycrystal at 0 K. They say how a perfect crystal gives at first, and nothing of when it yields or breaks. Our DFT code, VASP or ABINIT gives the forces and stresses, and our own scripts fit the constants to them. Outside our DFT code they also relax the atoms, and they correct VASP's stress for its cutoff."}, "notes": ["Our DFT code strained the relaxed crystal, in RPBE."], "values": {"bulk_modulus_in_GPa": 225, "shear_modulus_in_GPa": 176, "Young's_modulus_in_GPa": 419}, "structure": {"cell": {"a": 4.678}, "sites": [["Hf", "4a", 0, 0, 0], ["C", "4b", 0.5, 0.5, 0.5]], "relaxed_in": "RPBE", "starting_structure": "a calculated one from the Materials Project"}, "notes_on_the_results": {"notes": ["Elastic constants in GPa (atoms relaxed under strains of about 2%): C₁₁ = 474, C₁₂ = 99.8, C₄₄ = 169.", "A polycrystal, by Hill's mean: bulk modulus 225 GPa, shear modulus 176 GPa, Young's modulus 419 GPa, Poisson's ratio 0.19."]}, "run_times": {"this_calculation": ["Our DFT code, RPBE relaxation in a fixed cell for the elastic constants, 2 runs (2 atoms, 25×25×25 k-mesh, 1 step): 5 to 7 s each on 16 vCPUs."]}}